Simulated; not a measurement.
{"formula": "Cs6AuH3F2", "space_group": "C2/m", "property": "band gap", "method": {"name": "HSE06, without phonons or spin–orbit coupling, but for the values that name the coupling", "program": "dft", "known_error": "In our tests on 150 semiconductors to which it gave 1 to 4 eV, HSE06 missed the measured gap by 0.3 eV on average, and was up to about 1 eV too narrow in ionic ones."}, "notes": ["The change that spin–orbit coupling makes to the gap is from HSE06 made self-consistent with it.", "In our tests on 16 gaps under 4 eV, HSE06 with the coupling was 0.2 eV narrower than measured on average, and it can be 1 eV narrower in an ionic crystal.", "Coordinates of k are in the reciprocal axes of the conventional cell."], "structure": {"cell": {"a": 19.455, "b": 4.409, "c": 9.063, "beta": 103.06}, "sites": [["Cs", "4i", 0.1699, 0, 0.573], ["Cs", "4i", 0.1777, 0, 0.1077], ["Cs", "4i", 0.5088, 0, 0.2873], ["Au", "2a", 0, 0, 0], ["H", "2c", 0, 0, 0.5], ["H", "4i", 0.3374, 0, 0.173], ["F", "4i", 0.3276, 0, 0.6556]], "relaxed_in": "r²SCAN+rVV10", "starting_structure": "a calculated one from the Alexandria database"}, "values": {"band_gap_eV": 2.86, "gap_type": "direct", "valence_top_at": "zone-boundary point k = (0.5, 0.5, 0)", "conduction_bottom_at": "zone-boundary point k = (0.5, 0.5, 0)", "least_direct_gap_eV": 2.86, "band_gap_with_spin_orbit_eV": 2.8, "least_direct_gap_with_spin_orbit_eV": 2.8}, "ground_state": {"method": "r²SCAN+rVV10", "program": "dft", "energy_above_hull_meV_per_atom": 54, "band_gap_eV": 2.4, "band_gap_with_spin_orbit_eV": 2.33, "magnetic_order": "none"}, "notes_on_the_results": {"notes": ["The valence bands are as high at a point near k = (0.07, 0.49, 0.01), to within 0.01 eV."]}, "run_times": {"this_property": ["HSE06 single point with band energies, 2 runs (12 atoms): 14 s (10 k-points, bands at 2 k-points) and 16 s (30 k-points, bands at 5 k-points) on 16 vCPUs.", "HSE06+SOC single point with band energies (12 atoms, 10 k-points, bands at 2 k-points): 71 s on 16 vCPUs (Intel Xeon).", "Together these used 27 vCPU-minutes."]}}